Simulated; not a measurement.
{"step": "Ru(cyclo[C(CHCH3)CHCHCHCH])(EtCp)* → Ru(EtCp)* + cyclo[C(CHCH3)CHCHCHCH]*", "abbreviations": {"EtCp": "ethylcyclopentadienyl, C7H9"}, "face": "RuAl(100)", "about": "Part of a network of reactions for the thermal atomic layer deposition of RuAl on itself. The slab was cut from the crystal at rev-vdW-DF2's lattice (a = 2.993 Å), and is 8.8 Å thick, with its lowest 57% of atoms held and Al outermost. In rev-vdW-DF2 it had the lowest surface energy of 8 endings of 5 low-index faces that aren't polar, each in its smallest cell, at chemical potentials midway between those of the film's equilibria with its two neighbouring solids. In rev-vdW-DF2's tests of this slab with Cl, CO and an adatom, a finer k-mesh than the energies' moved an energy of adsorption by up to 0.02 eV (0.9%), a wider cell (where the site was the same) by 0.02 eV (0.9%), and more held layers by 0.02 eV (1.2%), where the percentages are of those energies' mean size.", "method": "Plane-wave PAW DFT in our DFT code. rev-vdW-DF2 made the structures and vibrations, from starts that learned potentials proposed, and r²SCAN+rVV10, optB88-vdW and RPBE are single points on those structures. optB88-vdW is close kin to rev-vdW-DF2, so their agreement shows little, and RPBE has no dispersion, so it binds large fragments too weakly. A star marks what is adsorbed. Each fragment is alone in its cell on a clean face, where a film that grows is crowded and rough. Energies are electronic, with no zero-point energy unless they say so. The slab is Al72Ru54, with its lowest 72 atoms held, in a cell of 1.61 nm² by 30 Å, with a dipole correction. Its k-mesh is 2×2 shifted for structures and 3×3 for energies, which are extrapolated from a Gaussian smearing of 0.2 eV. Each energy had a search for lower electronic states. rev-vdW-DF2's also tested for a magnet, and the other methods have spin only where it found one. Wavenumbers are with the slab held still, so by the reduced mass the stretch of a bond to one of its atoms is too low, by up to about half where that atom is much the lighter. Reactants and products are each at their lowest found, and apart, from runs that aren't among those timed here. Atoms count as bonded within 1.22 times the sum of their covalent radii plus 0.1 Å, and hollows of different stacking aren't told apart.", "search": "The learned potential PET-MAD began 32 scans, and refined the lowest, which it also tried at 24 other places. Another learned potential climbed from 32 copies of the lowest tops. DFT tried 3 of the lowest paths, and a lower one may exist. Moves between sites and conformers are taken to be faster than the step. One calculator jumped between all these structures, which is the likely cause of any warning on its trajectory's energy.", "known_errors": ["Against 15 barriers of small molecules on Ru, Rh, Ir and NiAl, derived from measurements (three are those of functionals that match molecular beams, one of them RPBE), the mean absolute error was 0.41 eV (46% of the mean size) in rev-vdW-DF2, 0.50 (55%) in r²SCAN+rVV10, 0.35 (39%) in optB88-vdW and 0.16 (18%) in RPBE. On average rev-vdW-DF2 put the 7 from the gas 0.56 eV (77%) too low, the 5 splittings on the surface 0.29 eV (31%) too low and the 3 recombinations 0.28 eV (22%) too high. In rev-vdW-DF2, 29 differences between them of over 0.2 eV (0.87 on average) were 58% off, and 86% had the right sign. So rev-vdW-DF2 missed our pass mark (0.2 eV and 25%, with differences under 50% off and 85% right in sign). RPBE met it. Trends between faces are barely tested. No measured case had a halogen, a precursor or a large ligand, or was on Mo or a silicide.", "In all 26 whole reactions that were checked against tabulated enthalpies (of metal halides, carbonyls and RuO₄), all four methods put the way from the gaseous precursor to the film too far uphill, by a mean 1.6 to 1.9 eV a molecule (47% to 57% of the mean size). Their spread doesn't show this error, and how it's shared among the steps is unknown.", "A random 162 steps were searched again on PET-MAD alone, about three times as hard and from another seed. In rev-vdW-DF2 its top was over 0.1 eV lower (about 14% of a typical barrier) in 24, and that much higher in 11. Only 10 of the lower ones were converged saddles that lead to the products, and those were at most 0.5 eV lower.", "As a test of the program alone, VASP made r²SCAN+rVV10 single points on the same structures for 1099 steps of smaller fragments without spin. Its barriers differed from our DFT code's by a mean 0.004 eV (0.6% of their mean size), and by at most 0.03."], "outcome": "The top is a saddle that was converged on DFT's forces, with a negative curvature along its mode. DFT relaxations from its two sides gave the structures before and after it. Those could stop at 0.05 eV/Å, so either may be a shelf and no true minimum. The Ru–C distance is already 2.55 Å in the minimum before this saddle, as such a bond is stretched in the reactant too.", "top_above_the_reactants_eV": {"rev-vdW-DF2": 0.12, "r²SCAN+rVV10": 0.21, "optB88-vdW": 0.08, "RPBE": 0.02, "range": "0.19 eV, 177% of their mean size (0.13 eV without RPBE)"}, "reaction_energy_eV": {"rev-vdW-DF2": -1.21, "r²SCAN+rVV10": -1.1, "optB88-vdW": -1.26, "RPBE": -1.49, "range": "0.39 eV, 31% of their mean size (0.16 eV without RPBE)", "signs": "agree"}, "rates": {"about": "By transition-state theory, at kT/h over the highest in free energy of the top and the two sides, with no tunnelling, diffusion or count of equivalent paths. Where two fragments meet, a constant is per site, and is to be multiplied by both coverages. The adsorbate's atoms vibrate harmonically on a rigid slab, with imaginary modes and those under 50 cm⁻¹ raised to that, which understates the entropy of what is loosely bound.", "°C": [200, 300, 400], "forward": {"rev-vdW-DF2_zero_point_change_to_the_top_eV": -0.01, "rev-vdW-DF2_prefactor_over_the_top_at_300_°C_per_s": "3.7e+12", "log10_rate_constant_per_s": {"rev-vdW-DF2": [11.4, 11.6, 11.7], "r²SCAN+rVV10": [10.4, 10.8, 11.1], "optB88-vdW": [11.7, 11.9, 12.0], "RPBE": [12.4, 12.4, 12.5], "range": [2.0, 1.6, 1.4], "range_without_RPBE": [1.3, 1.1, 0.9]}}, "backward": {"rev-vdW-DF2_zero_point_change_to_the_top_eV": -0.01, "rev-vdW-DF2_prefactor_over_the_top_at_300_°C_per_s": "4.0e+12", "log10_rate_constant_per_s": {"rev-vdW-DF2": [-1.5, 1.0, 2.7], "r²SCAN+rVV10": [-1.2, 1.2, 2.9], "optB88-vdW": [-1.6, 0.9, 2.7], "RPBE": [-3.4, -0.6, 1.4], "range": [2.2, 1.8, 1.5], "range_without_RPBE": [0.4, 0.3, 0.2]}}}, "in_rev-vdW-DF2": {"apart": {"Ru(cyclo[C(CHCH3)CHCHCHCH])(EtCp)*": "Ru to 4 Al and 1 Ru; C to 1 Al (×3)", "Ru(EtCp)*": "Ru to 4 Al and 1 Ru", "cyclo[C(CHCH3)CHCHCHCH]*": "C to 1 Al (×5)"}, "along_the_path": {"before": {"eV_against_the_top_on_the_structures_mesh": -0.1, "parting_Ru1–C22_Å": 2.55, "bonded": "Ru to 4 Al and 1 Ru; C to 1 Al (×3)"}, "top": {"eV_against_the_top_on_the_structures_mesh": 0.0, "parting_Ru1–C22_Å": 3.07, "bonded": "Ru to 4 Al and 1 Ru; C to 1 Al (×4)"}, "after": {"eV_against_the_top_on_the_structures_mesh": -1.43, "parting_Ru1–C22_Å": 4.78, "bonded": "Ru to 4 Al and 1 Ru; C to 1 Al (×4)"}}, "at_the_top": {"bonds_to_the_slab_Å": {"Ru1–Al(s)": [2.45, 2.56, 2.58, 2.83], "Ru1–Ru(s)": [2.99], "C22–Al(s)": [2.18], "C24–Al(s)": [2.5], "C25–Al(s)": [2.38], "C31–Al(s)": [2.37]}, "own_bonds_Å": {"C2–C6": 1.53, "Ru1–C9": 2.27, "C6–C9": 1.5, "Ru1–C10": 2.21, "C9–C10": 1.45, "Ru1–C12": 2.26, "C10–C12": 1.44, "Ru1–C14": 2.25, "C12–C14": 1.42, "Ru1–C16": 2.27, "C9–C16": 1.42, "C14–C16": 1.44, "C18–C22": 1.53, "C22–C24": 1.48, "C24–C25": 1.43, "C25–C27": 1.44, "C27–C29": 1.39, "C24–C31": 1.46, "C29–C31": 1.44}, "bader_charge_e": -2.77, "bader_charges_e": {"Ru1": -1.0, "C2": 0.03, "C6": 0.07, "C9": -0.07, "C10": -0.15, "C12": -0.09, "C14": -0.1, "C16": -0.11, "C18": 0.01, "C22": -0.47, "C24": -0.13, "C25": -0.3, "C27": -0.1, "C29": -0.1, "C31": -0.36}, "work_function_eV": {"clean": 3.39, "with_it": 3.47}, "d_band_centre_of_the_bonded_atoms_when_clean_eV": -1.23, "largest_move_of_a_slab_atom_Å": 0.3, "wavenumbers_cm-1": "12i 43 53 70 73 87 93 108 126 141 156 160 193 207 210 218 226 252 265 297 328 354 393 423 432 540 577 585 598 621 624 696 727 761 767 781 794 801 819 836 844 854 870 885 886 954 975 988 998 1016 1020 1026 1029 1037 1046 1048 1070 1152 1191 1201 1204 1237 1253 1286 1305 1331 1332 1353 1364 1365 1366 1388 1416 1425 1437 1441 1442 1445 1462 2850 2877 2920 2938 2945 2961 3000 3009 3023 3058 3058 3084 3099 3110 3114 3125 3141", "structure_Å": "Ru1 0.00 0.00 1.70; C2 2.06 -3.32 4.34; H3 1.89 -2.95 5.36; H4 3.01 -3.87 4.33; H5 1.26 -4.03 4.09; C6 2.10 -2.16 3.33; H7 2.94 -1.48 3.56; H8 2.32 -2.57 2.32; C9 0.83 -1.38 3.29; C10 -0.45 -1.86 2.80; H11 -0.63 -2.86 2.41; C12 -1.47 -0.91 3.15; H13 -2.54 -1.03 2.99; C14 -0.82 0.19 3.79; H15 -1.31 1.09 4.16; C16 0.58 -0.11 3.88; H17 1.34 0.52 4.36; C18 -0.37 3.84 2.94; H19 -1.36 3.35 2.95; H20 -0.12 4.11 3.99; H21 -0.49 4.79 2.38; C22 0.69 2.93 2.32; H23 0.72 1.99 2.88; C24 2.06 3.47 2.33; C25 2.41 4.85 2.43; H26 1.70 5.66 2.57; C27 3.82 4.95 2.70; H28 4.36 5.88 2.92; C29 4.36 3.67 2.71; H30 5.40 3.41 2.91; C31 3.32 2.73 2.38; H32 3.35 1.66 2.60; Ru(s) 0.00 0.34 -1.27; Al(s) 0.09 2.45 0.28; Al(s) -2.03 0.31 0.17; Al(s) 0.00 -1.80 0.03; Al(s) 2.04 0.27 0.15; Al(s) 2.14 4.56 0.09; Al(s) 4.13 2.47 0.17"}}, "notes": ["Whatever has over nine atoms other than H is in a wider cell than the rest. Each energy is taken against its own cell's clean slab."], "run_times": ["a search for a fragment's poses with the learned potential PET-MAD (158 atoms): 2,328 s on 16 vCPUs (AMD EPYC).", "a search for a step's saddles with the learned potential PET-MAD (158 atoms): 3,179 s on 16 vCPUs (AMD EPYC).", "rev-vdW-DF2 search for a saddle and its ends in our DFT code, with the learned potential PET-MAD choosing the steps, 6 runs (158 atoms): 524 to 3,428 s each on 16 vCPUs (AMD EPYC, Intel Xeon).", "rev-vdW-DF2 relaxation of a slab in our DFT code (126 atoms): 84 s on 16 vCPUs (AMD EPYC).", "rev-vdW-DF2 single point on a slab in our DFT code, with a search for lower electronic states, 3 runs (126 to 158 atoms): 59 to 1,282 s each on 16 vCPUs (AMD EPYC, Intel Xeon).", "r²SCAN+rVV10 single point on a slab in our DFT code, with a search for lower electronic states, 2 runs (126 to 158 atoms): 273 to 290 s each on 16 vCPUs (AMD EPYC).", "optB88-vdW single point on a slab in our DFT code, with a search for lower electronic states, 2 runs (126 to 158 atoms): 89 to 100 s each on 16 vCPUs (AMD EPYC).", "RPBE single point on a slab in our DFT code, with a search for lower electronic states, 2 runs (126 to 158 atoms): 68 to 76 s each on 16 vCPUs (AMD EPYC).", "searches for saddles and their ends with a learned potential, and not DFT (158 atoms): 28 s on one shared H100.", "rev-vdW-DF2 force constants of an adsorbate by finite differences in our DFT code, 6 runs (158 atoms): 1,181 to 2,845 s each on 16 vCPUs (AMD EPYC, Intel Xeon)."]}